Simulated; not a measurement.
{"formula": "Cs2Zn3AcF12", "space_group": "R-3m", "property": "band gap", "method": {"name": "HSE06, without phonons or spin–orbit coupling", "program": "dft", "known_error": "In our tests HSE06 and r²SCAN disagreed on which magnets are half-metals, as on Co₂MnSi and Co₂FeSi, and we have no test of one spin's gap against measurement."}, "notes": ["HSE06 exaggerates a metal's splitting of the spins, and can make a half-metal of one that really has no such gap, or no moments.", "The calculation keeps the crystal's symmetry, so it could miss a gap that needs orbitals or charges to order, or atoms to pair.", "The remaining notes are on the crystal's structure and ground state.", "Without a U, r²SCAN can turn an insulating oxide or halide with moments into a metal.", "r²SCAN can give a metal moments that are too large, or that the real one lacks, and can choose the wrong order."], "caution": "The crystal's structure or ground state is in some doubt; see the notes after the results.", "structure": {"cell": {"a": 7.636, "c": 17.356}, "sites": [["Cs", "6c", 0, 0, 0.3931], ["Zn", "9d", 0.5, 0, 0.5], ["Ac", "3a", 0, 0, 0], ["F", "18h", 0.1217, 0.8783, 0.1491], ["F", "18h", 0.1579, 0.8421, 0.7207]], "relaxed_in": "r²SCAN", "starting_structure": "a calculated one from the Alexandria database"}, "values": {"band_gap_eV": 0.0, "gap_of_one_spin_eV": 7.84, "sizes_of_the_largest_moments_within_atomic_spheres_μB": {"Zn": 0.1}}, "ground_state": {"method": "r²SCAN", "program": "dft", "energy_above_hull_meV_per_atom": 41, "band_gap_eV": 0.0, "band_gap_with_spin_orbit_eV": 0.0, "magnetic_order": "ferromagnetic", "kind_of_order_is_decided_in_this_method": false}, "notes_on_the_results": {"notes": ["It is a half-metal in HSE06: the majority spin has a gap of 7.84 eV, with the Fermi level about 0.5 eV above the gap's lower edge.", "In r²SCAN it is a half-metal too.", "The remaining notes are on the crystal's structure and ground state.", "The magnetic order is undecided, since a rougher run with opposed spins, which are slight within the atomic spheres, ended near or below parallel spins and wasn't followed up.", "The ground state's Fermi level lies about 0.3 eV below a gap of about 5.8 eV, with 1 hole between them for every 18 atoms."]}, "run_times": {"this_property": ["HSE06 single point with band energies (18 atoms, 3×3×3 k-mesh, bands at 5 k-points, spin-polarised): 2.0 min on 32 vCPUs (Intel Xeon)."]}}